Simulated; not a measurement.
{"formula": "Ba2SmInTe5", "space_group": "Cmc2_1", "property": "relaxed structure and ground state", "method": {"name": "PBEsol", "program": "VASP 6.6.1", "in_general": "The crystal is relaxed with density functional theory in VASP, a plane-wave PAW code, using PBEsol, a GGA functional, with spin. DFT starts from a learned potential's guess (PET-MAD or PET-OMat) where that lies near the starting structure, and from the starting structure too where the guess goes far. A few collinear magnetic orders are tried wherever a moment survives, and the relaxation keeps the starting symmetry unless such an order lowers it. All this is at 0 K, for perfectly ordered crystals, without zero-point energy, spin–orbit coupling, a Hubbard U or long-range dispersion forces. VASP gives the energies, forces and stresses, and our own optimiser moves the atoms and the cell, with the stress corrected for the finite cutoff.", "caveats": ["Sm's empty 4f level may really lie below the conduction band, and narrow the gap.", "Holding 4f in the core can leave false steps in formation energy against La and Lu, which keep it in the valence. We haven't measured them in PBEsol. A frozen 4f shell overstates the lanthanides' contraction. In our r²SCAN tests against measured cells, insulators' volumes were typically 2% too large with Pr or Nd and 1 to 2% too small with Dy to Tm, against 0.5% too large with Y, La or Lu.", "Spin–orbit coupling, which is left out, may narrow or close this gap. In our tests on 257 tellurides, pooled over methods from PBE and r²SCAN to hybrids and G₀W₀, it took 0.2 eV off the gap in the median, and up to 0.6.", "Our PAW files hold the 4f electrons of Sm in the core, as those of a trivalent ion, so its 4f moments and levels are left out unless a method treats that shell by name."]}, "notes": ["Sm is calculated as trivalent, with its 4f electrons held in the core, so their moment and levels are left out.", "Holding 4f in the core can leave false steps in formation energy against La and Lu, which keep it in the valence. We haven't measured them in PBEsol. A frozen 4f shell overstates the lanthanides' contraction. In our r²SCAN tests against measured cells, insulators' volumes were typically 2% too large with Pr or Nd and 1 to 2% too small with Dy to Tm, against 0.5% too large with Y, La or Lu. Sm's empty 4f level may really lie below the conduction band, and narrow the gap."], "structure": {"cell": {"a": 4.537, "b": 20.1, "c": 13.94}, "sites": [["Ba", "4a", 0, 0.1185, 0], ["Ba", "4a", 0, 0.1291, 0.3672], ["Sm", "4a", 0, 0.2095, 0.6666], ["In", "4a", 0, 0.4436, 0.2449], ["Te", "4a", 0, 0.0481, 0.6243], ["Te", "4a", 0, 0.2919, 0.0182], ["Te", "4a", 0, 0.3103, 0.3238], ["Te", "4a", 0, 0.3592, 0.6816], ["Te", "4a", 0, 0.4958, 0.9214]], "relaxed_in": "PBEsol", "starting_structure": "a measured one from the Crystallography Open Database", "before_relaxation": {"space_group": "Cmc2_1", "cell": {"a": 4.535, "b": 20.151, "c": 14.086}, "sites": [["Ba", "4a", 0, 0.1184, 0], ["Ba", "4a", 0, 0.1293, 0.3657], ["Sm", "4a", 0, 0.2089, 0.6646], ["In", "4a", 0, 0.444, 0.2475], ["Te", "4a", 0, 0.0476, 0.631], ["Te", "4a", 0, 0.2924, 0.0178], ["Te", "4a", 0, 0.3107, 0.3205], ["Te", "4a", 0, 0.3584, 0.6809], ["Te", "4a", 0, 0.496, 0.9199]]}}, "values": {"volume_Å3_per_atom": 35.31, "density_g_per_cm3": 6.15, "formation_energy_eV_per_atom": -1.304, "band_gap_eV": 0.58, "least_direct_gap_eV": 0.58, "magnetic_order_without_4f_moments": "none"}, "measured": ["Measured at 153 K: a = 4.535 Å, b = 20.151 Å and c = 14.086 Å (Yin et al., Inorganic Chemistry, 2012; COD 4330902). The relaxed volume is 1.2% smaller. In the measured cell, the relaxed fractional coordinates put every atom within 0.10 Å of its measured place."], "notes_on_the_results": {"notes": ["Relaxed Ba₂SmInTe₅: space group Cmc2_1, 18 atoms in the primitive cell, 35.31 Å³ per atom, 6.15 g/cm³", "Neighbours: Ba1 and Ba2 have 8 Te at 3.43 to 3.94 Å. Sm has 6 Te at 3.02 to 3.30 Å [SmTe₆ octahedron, angles 83 to 95°]. In has 4 Te (1 at 2.75, 2 at 2.83 and 1 at 2.90 Å) [InTe₄, with angles of 94, 106, 107 and 120°]. Te1 has 2 In at 2.83 Å (107° apart), 1 Sm at 3.30 Å and 2 Ba at 3.77 and 3.94 Å. Te2 has 2 Sm at 3.07 Å (95° apart) and 3 Ba (2 at 3.48 and 1 at 3.49 Å). Te3 has 1 In at 2.90 Å, 2 Sm at 3.18 Å and 3 Ba (2 at 3.64 and 1 at 3.69 Å). Te4 has 1 Sm at 3.02 Å and 4 Ba (2 at 3.43 and 2 at 3.45 Å). Te5 has 1 In at 2.75 Å and 4 Ba (2 at 3.47 and 2 at 3.52 Å). The shortest Sm–In distance is 3.98 Å.", "Formation energy: −1.304 eV per atom, from bcc Ba (space group Im-3m), rhombohedral Sm (space group R-3m), tetragonal In (space group I4/mmm) and trigonal Te (space group P3_121).", "Magnetism: no moments survive from a start with parallel spins. Sm's 4f moment is left out, since its 4f electrons are held in the core.", "Band gap (PBEsol): 0.58 eV, direct, at Γ. Spin–orbit coupling, which is left out, may narrow or close this gap. In our tests on 257 tellurides, pooled over methods from PBE and r²SCAN to hybrids and G₀W₀, it took 0.2 eV off the gap in the median, and up to 0.6."]}, "run_times": {"this_calculation": ["The learned potential PET-OMat, first guess at the structure, which DFT may not use (18 atoms): 9 s on 4 vCPUs (AMD EPYC).", "VASP, PBEsol single point, 2 runs (18 atoms): 58 s (10 k-points, spin-polarised, light settings) and 3.3 min (80 k-points) on 32 vCPUs (AMD EPYC).", "The learned potential PET-OMat, finite-difference Hessian to precondition DFT's relaxation, 2 runs (18 atoms): 11 to 12 s each on 4 vCPUs (AMD EPYC).", "VASP, PBEsol relaxation, 2 runs (18 atoms): 4.0 min (20 k-points, 4 steps) and 5.3 min (40 k-points, 3 steps) on 32 vCPUs (AMD EPYC).", "VASP, PBEsol single point with band energies (18 atoms, 40 k-points, bands at 82 k-points): 5.5 min on 32 vCPUs (AMD EPYC).", "Together these used 10 vCPU-hours."]}}